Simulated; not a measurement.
{"formula": "Pt2RhSb", "space_group": "P4/mmm", "property": "plasma frequency and Fermi velocity", "method": {"name": "r²SCAN", "program": "The DFT code and BoltzTraP2 26.3.1", "known_error": "In our tests on 28 metals, its plasma frequencies missed the measured ones by 13% in the median and were mostly too high, most of all in the magnets Fe and FeSn, at 1.7 and 2.6 times the measured."}, "notes": ["BoltzTraP2 interpolated the bands from 292 irreducible k-points. The sums over the Fermi surface are at 300 K, without spin–orbit coupling. The plasma frequency is Drude's, unscreened. All electrons are taken to have one mean free path λ, which isn't calculated. Correlations that make electrons heavier are left out."], "values": {"plasma_frequency_eV": 2.84, "rms_fermi_velocity_1e5_m_per_s": 3.18, "resistivity_times_mean_free_path_1e-16_ohm_m2": 20.4, "lowest_plasma_frequency_eV": 2.83, "highest_plasma_frequency_eV": 2.84, "resistivity_times_mean_free_path_along_best_axis_1e-16_ohm_m2": 19.5, "resistivity_times_mean_free_path_along_worst_axis_1e-16_ohm_m2": 20.9}, "structure": {"cell": {"a": 3.949, "c": 4.118}, "sites": [["Pt", "2e", 0, 0.5, 0.5], ["Rh", "1a", 0, 0, 0], ["Sb", "1c", 0.5, 0.5, 0]], "relaxed_in": "r²SCAN", "starting_structure": "a calculated one from the Alexandria database"}, "ground_state": {"method": "r²SCAN", "program": "dft", "energy_above_hull_meV_per_atom": 63, "magnetic_order": "none"}, "notes_on_the_results": {"notes": ["The plasma frequency is 2.84 eV in the ab plane and 2.83 along c, with a root mean square of 2.84. On their own k-mesh, these sums have 0.49 states per eV and atom at the Fermi level.", "The resistivity times λ is 20.9 × 10⁻¹⁶ Ω m² in the ab plane and 19.5 along c, with a harmonic mean of 20.4."]}, "run_times": {"this_property": ["r²SCAN single point with band energies, 3 runs (4 atoms, 686 k-points): from 9 s (bands at 120 k-points) to 17 s (bands at 292 k-points) on 4 vCPUs (AMD EPYC), summing to 41 s.", "BoltzTraP2, band interpolation and Boltzmann transport, 2 runs (4 atoms, 5 bands): 6 s (120 irreducible k-points) and 7 s (292 irreducible k-points) on 4 vCPUs (AMD EPYC).", "Together these used 3.6 vCPU-minutes."]}}